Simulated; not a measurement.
{"formula": "Sr2Ni6B", "space_group": "Fm-3m", "property": "electric field gradients and quadrupole couplings", "method": {"name": "r²SCAN", "program": "our DFT code", "known_error": "In our tests on 74 crystals, 83 quadrupole couplings of various elements lay typically 10% from the measured ones, and within 25% four times in five, though small ones can be far off."}, "notes": ["The gradients are for atoms at rest. Vzz is the tensor's principal value of largest size. A coupling is the size of eQVzz/h, for the isotope's tabulated quadrupole moment Q (Stone, IAEA, INDC(NDS)-0833, 2021).", "The gradient at Ni is less sure than the known error says. In our repeats of gradients over 0.3 × 10²¹ V/m² that passed our other checks, our DFT code's and VASP's sizes differed by over a quarter at 17 of 48 sites of Ni and 12 of 44 of Ir, against 4% of all others."], "caution": "Some of these results are doubtful; see the notes after them.", "structure": {"cell": {"a": 7.937}, "sites": [["Sr", "8c", 0.25, 0.25, 0.25], ["Ni", "24e", 0.2597, 0, 0], ["B", "4a", 0, 0, 0]], "relaxed_in": "r²SCAN", "starting_structure": "a guess, made by putting other elements into a known structure and scaling its cell"}, "values": {"sites": {"Sr": {"Vzz_1e21_V_per_m2": 0.0}, "Ni": {"Vzz_1e21_V_per_m2": -0.4, "asymmetry": 0.0, "Vzz_axis": "along ⟨100⟩ (towards a neighbouring B)", "isotope": "61Ni", "quadrupole_coupling_size_MHz": 1.55, "highest_NQR_line_MHz": 0.774}, "B": {"Vzz_1e21_V_per_m2": 0.0}}}, "ground_state": {"method": "r²SCAN", "program": "our DFT code", "energy_above_hull_meV_per_atom": 297, "magnetic_order": "none"}, "notes_on_the_results": {"notes": ["At Ni, a coarser mesh of k-points changes the gradient by 7%.", "Among the atoms of Ni, Vzz lies along 3 different directions.", "By Löwdin's projections, Ni's d orbitals hold 8.91 electrons, and dxy + dx²−y² − (dxz + dyz)/2 − dz² is +0.22, with z along the axis of Vzz. These counts move charge from anions to cations, so they compare only between sites with like neighbours, and to about 0.03 electron. A positive imbalance makes Vzz more positive, but uneven p orbitals, which aren't counted, often outweigh it."]}, "run_times": {"this_property": ["Our DFT code, r²SCAN single point with electric field gradients, 2 runs (9 atoms): 14 s (12×12×12 k-mesh) and 22 s (15×15×15 k-mesh) on 4 vCPUs (AMD EPYC).", "Our DFT code, r²SCAN single point (9 atoms, 9×9×9 k-mesh): 11 s on 4 vCPUs (AMD EPYC).", "Together these used 3.1 vCPU-minutes."]}}